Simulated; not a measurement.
{"formula": "Co4GeAs3", "space_group": "Pm", "property": "plasma frequency and Fermi velocity", "method": {"name": "r²SCAN", "program": "The DFT code and BoltzTraP2 26.3.1", "known_error": "In our tests on 28 metals, its plasma frequencies missed the measured ones by 13% in the median and were mostly too high, most of all in the magnets Fe and FeSn, at 1.7 and 2.6 times the measured."}, "notes": ["BoltzTraP2 interpolated the bands from 511 irreducible k-points. The sums over the Fermi surface are at 300 K, without spin–orbit coupling. The plasma frequency is Drude's, unscreened. All electrons are taken to have one mean free path λ, which isn't calculated. Correlations that make electrons heavier are left out.", "These are the figures of the magnetic order that is given, and can change much with that order.", "The remaining notes are on the crystal's structure and ground state.", "r²SCAN puts the magnetic metals Cr, Fe and Co too low in energy beside many of their compounds, so one that has been made can seem unstable, most of all where that element is among its competing phases."], "caution": "The crystal's structure or ground state is in some doubt; see the notes after the results.", "structure": {"cell": {"a": 5.215, "b": 3.434, "c": 5.81, "beta": 90.13}, "sites": [["Co", "1a", 0, 0, 0], ["Co", "1a", 0.4971, 0, 0.9016], ["Co", "1b", 0.0017, 0.5, 0.3946], ["Co", "1b", 0.4956, 0.5, 0.4955], ["Ge", "1a", 0.7999, 0, 0.6106], ["As", "1a", 0.2993, 0, 0.2854], ["As", "1b", 0.1911, 0.5, 0.7791], ["As", "1b", 0.6999, 0.5, 0.1109]], "relaxed_in": "r²SCAN", "starting_structure": "a guess, made by putting other elements into another crystal's structure, and relaxing or resizing it with learned potentials"}, "values": {"plasma_frequency_eV": 3.11, "rms_fermi_velocity_1e5_m_per_s": 3.67, "resistivity_times_mean_free_path_1e-16_ohm_m2": 20.8, "lowest_plasma_frequency_eV": 2.61, "highest_plasma_frequency_eV": 3.84, "resistivity_times_mean_free_path_along_best_axis_1e-16_ohm_m2": 14.9, "resistivity_times_mean_free_path_along_worst_axis_1e-16_ohm_m2": 27.9, "spin_polarisation_of_current_percent": -4}, "ground_state": {"method": "r²SCAN", "program": "dft", "energy_above_hull_meV_per_atom": 3, "magnetic_order": "ferromagnetic", "kind_of_order_is_decided_in_this_method": false}, "notes_on_the_results": {"notes": ["The plasma frequency is 3.84 eV along b, 2.72 at 9° from [101] and 2.61 at 3° from [10−1], with a root mean square of 3.11.", "The resistivity times λ is 14.9 × 10⁻¹⁶ Ω m² along b, 24.4 at 20° from [101] and 27.9 at 13° from [10−1], with a harmonic mean of 20.8.", "The mean plasma frequency is 2.16 eV for the majority spin and 2.24 eV for the minority spin, which add in squares. In these sums the two spins have 0.27 and 0.09 states per eV and atom, with root-mean-square velocities of 2.95 and 5.25 × 10⁵ m/s. With one relaxation time, the current's spin polarisation is 4%, in favour of the minority spin.", "The remaining notes are on the crystal's structure and ground state.", "The magnetic order is undecided, since the lowest states are too close to rank with confidence. DFT often gives a metal weak moments that the real one lacks, so this one's may not be real."]}, "run_times": {"this_property": ["r²SCAN single point with band energies, 3 runs (8 atoms, 840 k-points, spin-polarised): from 38 s (bands at 200 k-points) to 49 s (bands at 511 k-points) on 16 vCPUs (AMD EPYC), summing to 2.2 min.", "BoltzTraP2, band interpolation and Boltzmann transport, 2 runs (8 atoms, 9 bands): 6 s (200 irreducible k-points) and 7 s (511 irreducible k-points) on 4 vCPUs (Intel Xeon).", "Together these used 36 vCPU-minutes."]}}